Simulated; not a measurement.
{"formula": "YAgCr2O8", "space_group": "I-4m2", "property": "relaxed structure and formation energy", "method": {"name": "r²SCAN", "program": "dft", "known_error": "On oxides and halides in our tests, it missed measured formation enthalpies by 0.07 eV per atom and volumes by 1% on average. Its competing phases and elements may have used any of our builds. Put on one zero, their energies agreed within 0.13 meV per atom in nine of ten, but about one magnetic run in fifty ended in another state."}, "notes": ["A learned potential took the relaxation's first steps, and DFT finished it. No distortion of lower symmetry was looked for, except any that an order of spins or orbitals brings, so the crystal may be unstable against one.", "The hull is built from a list of measured and predicted phases of these elements, in the same method. Most of those were relaxed by a learned potential and then loosely by DFT, which in a few left the potential's cell as it was.", "In our tests the cohesive energies of 22 transition metals missed by 0.4 eV per atom on average, and a compound carries its elements' errors in proportion.", "A label such as Cr1 counts that element's sites, in the structure's order.", "Our list of phases has no other structure of this formula, so none was compared.", "The gap in r²SCAN is typically 20 to 30% too narrow, by our tests."], "structure": {"cell": {"a": 7.142, "c": 6.282}, "sites": [["Ag", "2a", 0, 0, 0], ["Y", "2c", 0, 0.5, 0.25], ["Cr", "2b", 0, 0, 0.5], ["Cr", "2d", 0, 0.5, 0.75], ["O", "8i", 0.1884, 0, 0.6497], ["O", "8i", 0.322, 0, 0.0827]], "relaxed_in": "r²SCAN", "before_relaxation": {"source": "a calculated one from the Alexandria database", "space_group": "I-4m2", "cell": {"a": 7.25, "c": 6.357}, "sites": [["Ag", "2a", 0, 0, 0], ["Y", "2c", 0, 0.5, 0.25], ["Cr", "2b", 0, 0, 0.5], ["Cr", "2d", 0, 0.5, 0.75], ["O", "8i", 0.1895, 0, 0.6492], ["O", "8i", 0.3222, 0, 0.0814]]}}, "values": {"formation_energy_eV_per_atom": -2.104, "energy_above_hull_meV_per_atom": 1, "cohesive_energy_eV_per_atom": 5.16, "band_gap_eV": 1.29, "gap_is_direct": true, "least_direct_gap_eV": 1.29, "density_g_per_cm3": 4.44, "volume_Å3_per_atom": 13.35, "magnetic_order": "none", "dimensions_of_bonding": 3, "is_polar": false, "nearest_neighbours_Å": {"Cr–O": 1.64, "Y–O": 2.31, "Ag–O": 2.36}, "neighbours": {"Ag": "8 O (4 at 2.36 and 4 at 2.58 Å)", "Y": "8 O (4 at 2.31 and 4 at 2.45 Å) [YO₈ triangular dodecahedron]", "Cr1": "4 O at 1.64 Å [CrO₄ tetrahedron]", "Cr2": "4 O at 1.65 Å [CrO₄ tetrahedron, angles 101 to 114°]", "O1": "1 Cr at 1.64 Å, 1 Y at 2.31 Å and 1 Ag at 2.58 Å", "O2": "1 Cr at 1.65 Å, 1 Ag at 2.36 Å and 1 Y at 2.45 Å"}, "shortest_distances_of_other_pairs_Å": {"Ag–Cr": 3.14, "Y–Cr": 3.14, "Ag–Y": 3.9, "Cr–Cr": 3.9}, "lowest_mixture_of_other_formulas": [{"formula": "Y2Cr3O12", "space_group": "Pba2", "share_of_atoms": 0.708, "formation_energy_eV_per_atom": -2.49, "structure_is_by_analogy": true}, {"formula": "Ag2CrO4", "space_group": "Pnma", "share_of_atoms": 0.292, "formation_energy_eV_per_atom": -1.17, "structure_is_from": "the Materials Project"}], "energy_above_that_mixture_meV_per_atom": 1}, "notes_on_the_results": {"notes": ["Through its 8 O, Ag shares edges with 4 Y and 2 Cr, and corners with 4 Cr. Through its 8 O, Y shares edges with 4 Ag and 2 Cr, and corners with 4 Cr. Through its 4 O, Cr1 shares edges with 2 Ag, and corners with 4 Y. Through its 4 O, Cr2 shares edges with 2 Y, and corners with 4 Ag.", "The formation energy is relative to fcc Ag, hcp Y (ferromagnetic in r²SCAN, unlike the real metal; the moments lower that metal by about 40 meV per Y atom), antiferromagnetic bcc Cr and O₂ molecules.", "No moments survive from a start with parallel spins.", "The band gap is direct, at Γ."]}, "run_times": {"relaxation_and_ground_state": ["The learned potential PET-OMat, first guess at the structure, which DFT may not use (12 atoms): 12 s on 4 vCPUs (AMD EPYC).", "r²SCAN single point, 2 runs (12 atoms): 14 s (4×4×4 k-mesh, spin-polarised) and 16 s (256 k-points) on 4 vCPUs (AMD EPYC).", "r²SCAN relaxation (12 atoms, 4×4×4 k-mesh, 5 steps): 10 s on 4 vCPUs (AMD EPYC).", "r²SCAN single point with band energies, 2 runs (12 atoms, 4×4×4 k-mesh): 7 s (bands at 3 k-points) and 13 s (bands at 60 k-points) on 4 vCPUs (AMD EPYC).", "Together these used 4.8 vCPU-minutes."]}}